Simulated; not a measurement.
{"material": "I4/mmm TiGa₃(112) on Cmcm ZrSi₂(010)", "family": "joints between two conductors", "design": {"substrate": "ZrSi2", "film": "TiGa3", "fit": 1}, "method": "One abrupt interface between two stoichiometric slabs in vacuum, at 0 K, with the film strained to the substrate. Indices are on the axes of each space group's standard setting. Each crystal was relaxed beforehand in r²SCAN+rVV10 in VASP. The learned potential PET-MAD ranked its faces and endings, and with D3 chose the arrangement, and but for magnetic metals and some other magnets set the film's thinning and inner displacements and each slab's far face, which DFT holds as they are. r²SCAN+rVV10 in our DFT code (PAW, 480 eV, dipole correction) relaxed up to 6 Å on each side of the interface, and the same atoms of each slab alone, for up to three pairs of endings. The values are those of the pair with the highest work of separation less the cost of its two cuts, which is the potential's less what the bare slabs gain in DFT.", "check_against_measurements": {"summary": "The works were compared with published values for 30 pairs. The 6 pairs of solid elements, whose values rest on estimated surface energies, were 0.27 J/m² off (root mean square), but the 24 of a metal on a carbide, nitride or boride, mostly measured as liquid drops and then raised by 28% (the median by which the solid metals' calculated surface energies exceed their liquids' measured surface tensions), were 1.3 J/m² too high on average, and their differences hardly beat predicting none (1.15 against 1.26 J/m²). The work functions of 41 faces, nearly all of elements, were 0.31 eV off, and 0.11 eV too low on average. Works between other compounds, and the distance, are unchecked. About a fifth of the library was added after this comparison: most of its magnets, ordered alloys and semimetals, every crystal of over 24 atoms, and those with Pr, Nd or a noble gas.", "properties": {"work of separation": {"bar": "missed, with an error in a change of 1.18 J/m², against a bar of 0.45 and 1.44 for predicting no change", "least_change_taken_as_resolved": "1.45 J/m²"}, "contact potential": {"bar": "missed, with an error in a change of 0.41 eV, against a bar of 0.30 and 0.82 for predicting no change", "least_change_taken_as_resolved": "0.45 eV"}}}, "warnings": ["Nothing tests how far the two crystals would react in time, or whether this interface could be grown. Other faces, endings or oxygen contents can give very different values."], "caution": "Some of these results are doubtful; see the notes after them.", "substrate": {"formula": "ZrSi2", "space_group": "Cmcm", "lattice_lengths_A": [3.682, 14.811, 3.664], "face": "(010)", "cells_in_the_ending": 1, "outer_planes_before_relaxing": "Zr, Si at 0.8 Å, Si at 2.3 Å", "on_the_relaxed_bare_face": "each element's outermost atom lies at a depth of 0.0 Å for Si and 0.7 Å for Zr", "bare_work_function_eV": 4.33}, "film": {"formula": "TiGa3", "space_group": "I4/mmm", "lattice_lengths_A": [3.751, 3.751, 8.709], "face": "(112)", "cells_in_the_ending": 1, "outer_planes_before_relaxing": "TiGa₃, TiGa₃ at 2.3 Å", "on_the_relaxed_bare_face": "each element's outermost atom lies at a depth of 0.0 Å for Ga and 0.4 Å for Ti", "note": "The lattice lengths are the unstrained crystal's, and the bare levels the strained film's.", "bare_work_function_eV": 4.13}, "fit": "1 cell of TiGa₃(112) on 2 of ZrSi₂(010), with [1-10] along [101], in 27.0 Å² and 48 atoms; the film is strained by +1.9% and −2.1% in the plane and +0.2% along its normal", "values": {"work_of_separation_J_per_m2": 3.15, "shortest_distance_across_A": 2.66, "contact_potential_eV": -0.19}, "standard_errors": {"work_of_separation_J_per_m2": 0.07, "contact_potential_eV": 0.57, "shortest_distance_across_A": 0.1}, "definitions": {"work_of_separation_J_per_m2": "The energy to part the interface into two relaxed slabs, with the film still strained.", "shortest_distance_across_A": "The shortest distance between an atom of the substrate and one of the film.", "contact_potential_eV": "The film's work function less the substrate's, on the bare faces that join.", "standard_errors": "Rough allowances for tied endings, a field in a slab, charge in r²SCAN's bands or a semimetal's gap on the k-mesh. They aren't statistical, and leave out the method's own error."}, "search": ["the learned potential PET-MAD, with D3's dispersion, relaxed 30 placings of 3 pairs of endings, and has a work of separation of 3.31 J/m² for this one", "ZrSi₂ ends, before relaxing and in one cell of its face, in Zr, Si at 0.8 Å, Si at 2.3 Å", "TiGa₃ ends, before relaxing and in one cell of its face, in TiGa₃, TiGa₃ at 2.3 Å"], "other_endings": ["in the same DFT with ZrSi₂ ending in Si₂, Zr at 2.1 Å, Si at 2.9 Å, which ranks 0.06 J/m² behind: contact potential −1.33 eV and work of separation 3.30 J/m², with a bare work function of 5.46 eV for ZrSi₂ and Ga–Si nearest across (its joined cell's furthest atom, of Ti, moved 0.19 Å)", "in the same DFT with ZrSi₂ ending in Si, Zr at 0.8 Å, Si₂ at 2.9 Å, which ranks 0.09 J/m² behind: contact potential −0.12 eV and work of separation 3.15 J/m², with a bare work function of 4.25 eV for ZrSi₂ and Ga–Si nearest across (its joined cell's furthest atom, of Ga, moved 0.29 Å)", "another pair of endings ties with the first, in this ranking or in the potential's alone, so its values could have come first"], "bonding": "shortest distance across 2.66 Å (Ga–Zr, the film's atom first); contacts within 1.17 times their covalent radii and 0.7 Å of both atoms' shortest: Ga–Zr 18.5 per nm² at 2.66–3.07 Å, Ti–Zr 3.7 per nm² at 2.94 Å, Ti–Si 3.7 per nm² at 2.98 Å", "structure": {"cell_A": [[3.664, 3.682, 0.0], [-3.664, 3.682, 0.0], [0.0, 0.0, 40.32]], "symbols": "Si Si Zr Si Si Zr Si Si Zr Si Si Zr Si Si Zr Si Si Zr Si Si Zr Si Si Zr Ti Ga Ga Ga Ti Ga Ga Ga Ti Ga Ga Ga Ti Ga Ga Ga Ti Ga Ga Ga Ti Ga Ga Ga", "substrate_atoms": 24, "positions_from_the_learned_potential_A": [[0.91, 1.84, 6.99], [-0.91, 3.68, 7.0], [-0.92, 5.52, 9.17], [-2.75, 3.68, 9.91], [2.75, 3.68, 11.47], [0.92, 1.84, 12.26], [0.92, 3.68, 14.4], [-0.92, 5.52, 14.4], [-0.92, 3.69, 16.53], [0.87, 1.85, 17.36], [-0.9, 5.49, 18.83], [0.97, 3.64, 19.55], [0.91, 5.52, 6.99], [2.75, 3.68, 7.0], [-0.92, 1.84, 9.17], [0.91, 3.68, 9.91], [-0.92, 3.68, 11.47], [0.92, 5.52, 12.26], [-2.75, 3.68, 14.4], [-0.92, 1.84, 14.4], [2.75, 3.67, 16.53], [0.95, 5.52, 17.35], [-0.97, 1.91, 19.05], [-2.81, 3.74, 19.53], [-1.09, 5.72, 33.01], [-3.18, 4.14, 33.33], [-0.21, 3.06, 33.18], [1.55, 4.82, 33.19], [-2.01, 2.95, 31.0], [-0.11, 4.72, 30.86], [2.6, 3.84, 30.91], [0.77, 2.0, 30.91], [0.85, 3.75, 28.66], [-0.99, 1.91, 28.65], [-1.9, 4.67, 28.65], [-0.07, 6.52, 28.66], [0.02, 0.9, 26.4], [1.81, 2.78, 26.39], [0.92, 5.51, 26.4], [-0.9, 3.67, 26.4], [-0.83, 5.44, 24.17], [-2.63, 3.55, 24.16], [0.1, 2.65, 24.12], [1.93, 4.49, 24.12], [-1.6, 2.5, 21.89], [-0.06, 4.63, 21.8], [2.92, 3.5, 21.89], [1.08, 1.68, 21.89]], "relaxed_positions_A": [[0.91, 1.84, 6.99], [-0.91, 3.68, 7.0], [-0.92, 5.52, 9.17], [-2.75, 3.68, 9.91], [2.75, 3.68, 11.47], [0.92, 1.84, 12.26], [0.92, 3.68, 14.4], [-0.92, 5.52, 14.4], [-0.92, 3.68, 16.54], [0.89, 1.85, 17.37], [-0.9, 5.49, 18.91], [0.97, 3.64, 19.58], [0.91, 5.52, 6.99], [2.75, 3.68, 7.0], [-0.92, 1.84, 9.17], [0.91, 3.68, 9.91], [-0.92, 3.68, 11.47], [0.92, 5.52, 12.26], [-2.75, 3.68, 14.4], [-0.92, 1.84, 14.4], [2.74, 3.68, 16.54], [0.93, 5.52, 17.36], [-0.98, 1.92, 19.02], [-2.82, 3.74, 19.55], [-1.05, 5.68, 33.07], [-3.13, 4.09, 33.38], [-0.17, 3.02, 33.24], [1.59, 4.78, 33.25], [-1.96, 2.91, 31.06], [-0.06, 4.68, 30.92], [2.65, 3.79, 30.97], [0.82, 1.96, 30.97], [0.89, 3.71, 28.71], [-0.94, 1.87, 28.71], [-1.85, 4.63, 28.71], [-0.02, 6.48, 28.72], [0.05, 0.88, 26.47], [1.87, 2.73, 26.45], [0.96, 5.48, 26.43], [-0.87, 3.64, 26.44], [-0.81, 5.42, 24.21], [-2.63, 3.57, 24.17], [0.13, 2.63, 24.15], [1.96, 4.47, 24.16], [-1.56, 2.49, 21.89], [0.05, 4.55, 21.9], [2.95, 3.46, 21.92], [1.13, 1.63, 21.9]], "largest_force_eV_per_A": 0.016}, "notes_on_the_results": {"warnings": ["Alone, the slab of ZrSi₂ has rearranged, moving an atom of Si by 1.4 Å. Its bare levels are that slab's, and the work is measured against it."]}, "run_times": ["structure search with the learned potential PET-MAD and D3 (48 atoms): 120 s on 16 vCPUs (AMD EPYC).", "r²SCAN+rVV10 relaxation of a slab in our DFT code, 7 runs (24 to 48 atoms): 35 to 140 s each on 16 vCPUs (AMD EPYC, Intel Xeon).", "r²SCAN+rVV10 single point of a slab in our DFT code, 7 runs (24 to 48 atoms): 11 to 69 s each on 16 vCPUs (AMD EPYC, Intel Xeon)."]}